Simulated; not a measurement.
{"material": "Cmcm YSi(010) on P-31c Ti₃O(0001)", "family": "joints between two conductors", "design": {"substrate": "Ti3O", "film": "YSi", "fit": 1}, "method": "One abrupt interface between two stoichiometric slabs in vacuum, at 0 K, with the film strained to the substrate. Indices are on the axes of each space group's standard setting. Each crystal was relaxed beforehand in r²SCAN+rVV10 in VASP. The learned potential PET-MAD ranked its faces and endings, and with D3 chose the arrangement, and but for magnetic metals and some other magnets set the film's thinning and inner displacements and each slab's far face, which DFT holds as they are. r²SCAN+rVV10 in our DFT code (PAW, 480 eV, dipole correction) relaxed up to 6 Å on each side of the interface, and the same atoms of each slab alone, for up to three pairs of endings. The values are those of the pair with the highest work of separation less the cost of its two cuts, which is the potential's less what the bare slabs gain in DFT.", "check_against_measurements": {"summary": "The works were compared with published values for 30 pairs. The 6 pairs of solid elements, whose values rest on estimated surface energies, were 0.27 J/m² off (root mean square), but the 24 of a metal on a carbide, nitride or boride, mostly measured as liquid drops and then raised by 28% (the median by which the solid metals' calculated surface energies exceed their liquids' measured surface tensions), were 1.3 J/m² too high on average, and their differences hardly beat predicting none (1.15 against 1.26 J/m²). The work functions of 41 faces, nearly all of elements, were 0.31 eV off, and 0.11 eV too low on average. Works between other compounds, and the distance, are unchecked. About a fifth of the library was added after this comparison: most of its magnets, ordered alloys and semimetals, every crystal of over 24 atoms, and those with Pr, Nd or a noble gas.", "properties": {"work of separation": {"bar": "missed, with an error in a change of 1.18 J/m², against a bar of 0.45 and 1.44 for predicting no change", "least_change_taken_as_resolved": "1.45 J/m²"}, "contact potential": {"bar": "missed, with an error in a change of 0.41 eV, against a bar of 0.30 and 0.82 for predicting no change", "least_change_taken_as_resolved": "0.45 eV"}}}, "warnings": ["Nothing tests how far the two crystals would react in time, or whether this interface could be grown. Other faces, endings or oxygen contents can give very different values."], "substrate": {"formula": "Ti3O", "space_group": "P-31c", "lattice_lengths_A": [5.127, 5.127, 9.462], "face": "(0001)", "cells_in_the_ending": 1, "outer_planes_before_relaxing": "Ti₃, Ti₃ at 2.2 Å", "on_the_relaxed_bare_face": "each element's outermost atom lies at a depth of 0.0 Å for Ti and 3.4 Å for O", "bare_work_function_eV": 4.68}, "film": {"formula": "YSi", "space_group": "Cmcm", "lattice_lengths_A": [4.276, 10.526, 3.837], "face": "(010)", "cells_in_the_ending": 1, "outer_planes_before_relaxing": "Y, Si at 0.7 Å, Si at 2.3 Å, Y at 3.0 Å", "on_the_relaxed_bare_face": "each element's outermost atom lies at a depth of 0.0 Å for Y and 0.5 Å for Si", "note": "The lattice lengths are the unstrained crystal's, and the bare levels the strained film's.", "bare_work_function_eV": 2.46}, "fit": "4 cells of YSi(010) on 3 of Ti₃O(0001), with [102] along [1-100], in 68.3 Å² and 120 atoms; the film is strained by +3.8% and +0.2% in the plane and −0.5% along its normal", "values": {"work_of_separation_J_per_m2": 2.42, "shortest_distance_across_A": 2.77, "contact_potential_eV": -2.22}, "standard_errors": {}, "definitions": {"work_of_separation_J_per_m2": "The energy to part the interface into two relaxed slabs, with the film still strained.", "shortest_distance_across_A": "The shortest distance between an atom of the substrate and one of the film.", "contact_potential_eV": "The film's work function less the substrate's, on the bare faces that join."}, "search": ["the learned potential PET-MAD, with D3's dispersion, relaxed 30 placings of 3 pairs of endings, and has a work of separation of 2.62 J/m² for this one", "Ti₃O ends, before relaxing and in one cell of its face, in Ti₃, Ti₃ at 2.2 Å", "YSi ends, before relaxing and in one cell of its face, in Y, Si at 0.7 Å, Si at 2.3 Å, Y at 3.0 Å"], "other_endings": ["in the same DFT with Ti₃O ending in O, Ti₃ at 1.3 Å (the cut goes through a plane of O₂, and leaves it partly filled, with O), which ranks 0.36 J/m² behind: contact potential −1.64 eV and work of separation 1.91 J/m², with a bare work function of 4.10 eV for Ti₃O and Y–O nearest across (its joined cell's furthest atom, of O, moved 0.31 Å)", "in the same DFT with Ti₃O ending in O₂, Ti₃ at 1.3 Å, which ranks 0.49 J/m² behind: contact potential −2.17 eV and work of separation 1.92 J/m², with a bare work function of 4.63 eV for Ti₃O and Y–O nearest across (its joined cell's furthest atom, of O, moved 0.22 Å)"], "bonding": "shortest distance across 2.77 Å (Si–Ti, the film's atom first); contacts within 1.17 times their covalent radii and 0.7 Å of both atoms' shortest: Si–Ti 5.9 per nm² at 2.77–3.07 Å, Y–Ti 17.6 per nm² at 2.86–3.33 Å", "structure": {"cell_A": [[0.0, 8.88, 0.0], [-7.69, -4.44, 0.0], [0.0, 0.0, 43.2]], "symbols": "O O Ti Ti Ti Ti Ti Ti O O Ti Ti Ti Ti Ti Ti O O Ti Ti Ti Ti Ti Ti O O Ti Ti Ti Ti Ti Ti O O Ti Ti Ti Ti Ti Ti O O Ti Ti Ti Ti Ti Ti O O Ti Ti Ti Ti Ti Ti O O Ti Ti Ti Ti Ti Ti O O Ti Ti Ti Ti Ti Ti Y Si Si Y Y Si Si Y Y Si Si Y Y Si Si Y Y Si Si Y Y Si Si Y Y Si Si Y Y Si Si Y Y Si Si Y Y Si Si Y Y Si Si Y Y Si Si Y", "substrate_atoms": 72, "positions_from_the_learned_potential_A": [[-5.13, -0.0, 7.37], [-2.57, 1.48, 7.37], [-1.78, 2.96, 8.31], [-1.68, 0.07, 8.31], [-4.24, 1.42, 8.31], [-5.96, 1.48, 10.58], [-5.99, 4.42, 10.58], [-3.43, 2.98, 10.58], [-5.13, -0.0, 11.81], [-5.13, 2.96, 11.81], [-4.3, 1.48, 13.07], [-4.26, 4.41, 13.07], [-6.82, 2.98, 13.07], [-3.39, 2.97, 15.27], [-3.43, 0.03, 15.28], [-0.87, 1.46, 15.28], [-5.13, -0.02, 16.54], [-2.58, 1.5, 16.52], [-1.74, 2.96, 17.77], [-1.66, 0.09, 17.76], [-4.3, 1.47, 17.76], [-6.03, 1.39, 20.23], [-5.95, 4.4, 19.84], [-3.47, 2.97, 19.83], [-0.0, -0.0, 7.37], [-5.13, -2.96, 7.37], [-4.35, -1.48, 8.31], [-4.24, 4.51, 8.31], [-6.8, -3.02, 8.31], [-0.83, 1.48, 10.58], [-0.87, 4.42, 10.58], [-5.99, -1.46, 10.58], [-0.0, 8.88, 11.81], [-7.69, -1.48, 11.81], [-6.86, -2.96, 13.07], [-6.82, -0.03, 13.07], [-1.69, 2.98, 13.07], [-5.95, -1.48, 15.28], [-5.99, 4.47, 15.27], [-3.43, 5.9, 15.29], [-7.67, 4.43, 16.52], [-5.14, -2.94, 16.53], [-4.26, -1.49, 17.8], [-4.23, 4.53, 17.76], [-6.83, -2.99, 17.77], [-0.79, 1.59, 20.16], [-0.93, 4.51, 20.01], [-5.9, -1.52, 20.01], [-2.57, 4.44, 7.37], [-0.01, 5.92, 7.37], [-6.91, 2.96, 8.31], [-6.8, 0.07, 8.31], [-1.68, 5.86, 8.31], [-3.39, 5.92, 10.58], [-3.43, -0.02, 10.58], [-0.87, 7.42, 10.58], [-2.56, 4.44, 11.81], [-2.56, 7.4, 11.81], [-1.74, 5.92, 13.07], [-1.7, -0.03, 13.07], [-4.26, -1.46, 13.07], [-0.82, 7.4, 15.28], [-0.87, 4.47, 15.28], [-6.0, 1.45, 15.28], [-2.54, 4.44, 16.53], [-0.02, 5.91, 16.54], [-6.83, 2.93, 17.76], [-6.82, 0.03, 17.81], [-1.73, 5.93, 17.79], [-3.42, 5.91, 20.37], [-3.37, 0.05, 19.86], [-0.85, 7.47, 19.85], [-5.37, -1.89, 35.83], [-2.49, -1.33, 35.28], [-3.45, 5.88, 33.7], [-0.56, 6.44, 33.01], [-3.45, 5.88, 30.71], [-4.41, -0.22, 30.05], [-1.52, 4.77, 28.44], [-2.49, -1.33, 27.78], [-5.41, -1.87, 25.47], [-2.5, -1.36, 24.81], [-3.45, 5.88, 23.24], [-0.56, 6.46, 22.63], [-7.3, 3.66, 35.83], [-4.41, 4.22, 35.28], [-5.37, 2.55, 33.7], [-2.49, 3.11, 33.01], [-5.37, 2.55, 30.71], [-6.33, -3.55, 30.05], [-3.44, 1.44, 28.44], [-4.41, 4.22, 27.78], [-7.29, 3.66, 25.47], [-4.4, 4.24, 24.79], [-5.39, 2.53, 23.22], [-2.51, 3.09, 22.61], [-3.45, 1.44, 35.83], [-0.57, 2.0, 35.28], [-1.53, 0.33, 33.7], [-6.33, -3.56, 33.01], [-1.52, 0.33, 30.71], [-2.48, 3.11, 30.05], [-7.29, 3.66, 28.44], [-0.56, 2.0, 27.78], [-3.45, 1.44, 25.47], [-0.59, 1.95, 24.84], [-1.52, 0.35, 23.23], [-6.34, -3.58, 22.62], [-1.53, 4.77, 35.83], [-6.34, 0.89, 35.28], [-7.29, -0.78, 33.7], [-4.41, -0.22, 33.01], [-7.29, -0.78, 30.71], [-0.56, 6.44, 30.05], [-5.37, -1.89, 28.44], [-6.33, 0.89, 27.78], [-1.49, 4.75, 25.47], [-6.3, 0.94, 24.84], [-7.29, -0.78, 22.05], [-4.39, -0.21, 22.63]], "relaxed_positions_A": [[-5.13, -0.0, 7.37], [-2.57, 1.48, 7.37], [-1.78, 2.96, 8.31], [-1.68, 0.07, 8.31], [-4.24, 1.42, 8.31], [-5.96, 1.48, 10.58], [-5.99, 4.42, 10.58], [-3.43, 2.98, 10.58], [-5.13, -0.0, 11.81], [-5.13, 2.96, 11.81], [-4.3, 1.48, 13.07], [-4.26, 4.41, 13.07], [-6.82, 2.98, 13.07], [-3.4, 2.95, 15.28], [-3.43, 0.02, 15.29], [-0.88, 1.44, 15.28], [-5.12, -0.02, 16.55], [-2.58, 1.48, 16.53], [-1.72, 2.94, 17.79], [-1.66, 0.08, 17.79], [-4.3, 1.47, 17.78], [-5.97, 1.5, 20.27], [-5.93, 4.44, 19.85], [-3.44, 3.0, 19.85], [-0.0, -0.0, 7.37], [-5.13, -2.96, 7.37], [-4.35, -1.48, 8.31], [-4.24, 4.51, 8.31], [-6.8, -3.02, 8.31], [-0.83, 1.48, 10.58], [-0.87, 4.42, 10.58], [-5.99, -1.46, 10.58], [-0.0, 8.88, 11.81], [-7.69, -1.48, 11.81], [-6.86, -2.96, 13.07], [-6.82, -0.03, 13.07], [-1.69, 2.98, 13.07], [-5.96, -1.48, 15.29], [-6.0, 4.46, 15.28], [-3.44, 5.88, 15.29], [-7.67, 4.42, 16.53], [-5.15, -2.96, 16.53], [-4.28, -1.51, 17.8], [-4.23, 4.52, 17.77], [-6.84, -2.97, 17.79], [-0.83, 1.52, 20.22], [-0.9, 4.5, 20.04], [-5.91, -1.5, 20.04], [-2.57, 4.44, 7.37], [-0.01, 5.92, 7.37], [-6.91, 2.96, 8.31], [-6.8, 0.07, 8.31], [-1.68, 5.86, 8.31], [-3.39, 5.92, 10.58], [-3.43, -0.02, 10.58], [-0.87, 7.42, 10.58], [-2.56, 4.44, 11.81], [-2.56, 7.4, 11.81], [-1.74, 5.92, 13.07], [-1.7, -0.03, 13.07], [-4.26, -1.46, 13.07], [-0.83, 7.39, 15.29], [-0.86, 4.46, 15.29], [-6.01, 1.43, 15.29], [-2.55, 4.42, 16.53], [-0.02, 5.91, 16.55], [-6.83, 2.93, 17.79], [-6.81, 0.05, 17.86], [-1.73, 5.9, 17.79], [-3.4, 5.94, 20.33], [-3.39, 0.01, 19.87], [-0.86, 7.42, 19.86], [-5.37, -1.89, 35.74], [-2.49, -1.33, 35.18], [-3.45, 5.88, 33.6], [-0.56, 6.44, 32.91], [-3.44, 5.88, 30.61], [-4.41, -0.22, 29.95], [-1.52, 4.77, 28.34], [-2.48, -1.33, 27.69], [-5.41, -1.87, 25.37], [-2.5, -1.36, 24.73], [-3.45, 5.88, 23.14], [-0.57, 6.49, 22.59], [-7.3, 3.66, 35.74], [-4.41, 4.22, 35.18], [-5.37, 2.55, 33.6], [-2.49, 3.11, 32.91], [-5.37, 2.55, 30.61], [-6.33, -3.55, 29.95], [-3.44, 1.44, 28.34], [-4.41, 4.22, 27.69], [-7.3, 3.66, 25.4], [-4.4, 4.23, 24.71], [-5.4, 2.51, 23.11], [-2.54, 3.08, 22.56], [-3.45, 1.44, 35.74], [-0.57, 2.0, 35.18], [-1.53, 0.33, 33.6], [-6.33, -3.55, 32.91], [-1.52, 0.33, 30.61], [-2.48, 3.11, 29.95], [-7.29, 3.66, 28.34], [-0.56, 2.0, 27.69], [-3.44, 1.44, 25.4], [-0.57, 1.98, 24.71], [-1.5, 0.37, 23.1], [-6.32, -3.62, 22.57], [-1.53, 4.77, 35.74], [-6.33, 0.89, 35.18], [-7.29, -0.78, 33.6], [-4.41, -0.22, 32.91], [-7.29, -0.78, 30.61], [-0.56, 6.44, 29.95], [-5.37, -1.89, 28.34], [-6.33, 0.89, 27.69], [-1.48, 4.75, 25.37], [-6.31, 0.92, 24.75], [-7.3, -0.8, 22.34], [-4.36, -0.21, 22.59]], "largest_force_eV_per_A": 0.064}, "run_times": ["structure search with the learned potential PET-MAD and D3 (120 atoms): 140 s on 16 vCPUs (Intel Xeon).", "r²SCAN+rVV10 relaxation of a slab in our DFT code, 6 runs (72 to 120 atoms): 31 to 268 s each on 16 vCPUs (AMD EPYC).", "r²SCAN+rVV10 single point of a slab in our DFT code, 6 runs (72 to 120 atoms): 40 to 453 s each on 16 vCPUs (AMD EPYC, Intel Xeon).", "r²SCAN+rVV10 relaxation of a slab in our DFT code (48 atoms): 81 s on 16 vCPUs (AMD EPYC).", "r²SCAN+rVV10 single point of a slab in our DFT code (48 atoms): 74 s on 16 vCPUs (AMD EPYC)."]}